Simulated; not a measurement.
{"material": "Al0.67Sc0.33N with Y on 8.33% of the cation sites, as a (0001) film at +2% biaxial strain", "series": ["Wurtzites with 4 Y on cation sites, in a cell of 48 formula units, as a film at +2% strain: the host changes", "Al0.67Sc0.33N with 4 X on cation sites, in a cell of 48 formula units, as a film at +2% strain: the element X changes", "Al0.67Sc0.33N with 4 Y on cation sites, in a cell of 48 formula units, as a film: the strain changes", "Al0.67Sc0.33N with n Y on cation sites, in a cell of 48 formula units, as a film at +2% strain: the number n changes"], "method": "Plane-wave PAW DFT in our DFT code, with static nuclei, in a neutral periodic cell of 48 formula units, Al28Sc16Y4N48. Structures were searched with the learned potential PET-MAD, which also proposed the steps, and relaxed on r²SCAN+rVV10's forces at the k-point (¼, ¼, ¼). Values in r²SCAN, PBEsol and LDA are each relaxed again in that functional, on its own lattice, and HSE06's are single points on the r²SCAN+rVV10 structures. Energies, gaps and charges are taken on four k-points that include Γ, after a search for lower electronic states, which also tries spin in the main method, and in the others if the gap is narrow. A gap is between the last filled and the first empty level there, a defect's included. The smooth cutoff is centred at 570 eV, or 510 eV in HSE06. The film is a bulk cell with no surfaces, whose plane is held at this strain from the same composition's stress-free wurtzite phase (positive is tensile). Its height is free. The cations are in one fixed quasi-random arrangement. Coordinations are Hoppe's effective ones, with their weighted bond lengths. The dopants' and vacancies' sites aren't searched again in the reversed state, so it can differ in energy. Uniform reversal is a climbing elastic band on which the columns of atoms along c are held in step. The atoms are otherwise free. A barrier is its top over the starting state. That top wasn't tested for a second unstable direction, so a lower way may lie beside it. The polarisation is half the charge that a reversal moves along c, by Berry phases. Those phases, and the images' and the reversed state's energies, are at (¼, ¼, ¼). The steepest slope is the field along c at which the band's own path would run downhill throughout. Nothing is relaxed in a field, so it only estimates the intrinsic coercive field. Real films switch by nuclei and moving walls, at lower fields. The free path holds no atoms, and its barrier depends on the cell's size. It was searched with PET-MAD, on which its way between the saddles rests. The other methods have only the saddle that is highest in the main one.", "known_errors": ["The checks against measurements give mean differences, for r²SCAN+rVV10 unless another method is named. Our marks were set beforehand. A value's is in brackets, and changes between compositions or stresses have to be within 50% of their size, with 80% going the right way.", "The polarisation, against the remanent one of AlScN, AlBN, AlYN, AlGdN, GaScN and ZnMgO films: 7% off on 15 values (mark 10%); the changes are 37% off; 6 of 6 go the right way. This met our marks.", "The steepest slope of a uniform reversal's energy against its polarisation, in stress-free cells, against alloy films' coercive fields: 4.0 times as large on 9 values (mark 50%). This missed our marks. In clamped AlScN it's 6 times. Films switch by nuclei and moving walls.", "That slope's relative changes, against those of coercive fields: the changes are 39% off; 12 of 14 go the right way. This met our marks.", "Barriers have no measured values. Other dopants weren't checked, nor the effects of vacancies.", "VASP's r²SCAN+rVV10 differs by 1% on 6 barriers (of 228 meV per formula unit on average).", "In undoped crystals, on 24 barriers (of 409 meV per formula unit on average), the differences from the RPA are 3% for r²SCAN+rVV10, 4% for r²SCAN, 8% for PBEsol, 4% for LDA and 2% for HSE06.", "The free path is searched twice, the second time harder, and the lower sound one is kept. ", "Our DFT code warns that the Berry phases' mesh is coarse, but 2×2×4 k-points changed 7 polarisations by 0.2% at most.", "Another quasi-random arrangement of the dopants changed 12 uniform barriers by 4% on average, and 19 meV per formula unit at most."], "starting_state": {"r²SCAN+rVV10": {"a_A": 3.393, "c_A": 4.874, "c_over_a": 1.437, "mean_u": 0.4142, "least_and_most_buckling_of_a_column_A": [0.15, 0.56], "volume_per_cation_site_A3": 24.3, "by_element": {"Al": {"coordination": 3.9, "bond_A": 1.928, "bader_charge_e": 2.49}, "Sc": {"coordination": 4.1, "bond_A": 2.108, "bader_charge_e": 1.89}, "Y": {"coordination": 4.3, "bond_A": 2.239, "bader_charge_e": 1.97}, "N": {"coordination": 3.7, "bond_A": 1.987, "bader_charge_e": -2.24}}, "mean_stress_in_the_plane_GPa": 4.4}, "gap_eV": {"r²SCAN+rVV10": 3.1, "HSE06": 3.92}}, "uniform_reversal": {"by the layered hexagonal structure": {"motion": "Each buckled layer flattens, and buckles the other way.", "barrier_meV_per_formula_unit": {"r²SCAN+rVV10": 117.7, "r²SCAN": 128.3, "PBEsol": 81.8, "LDA": 75.2, "HSE06": 115.9}, "polarisation_uC_per_cm2": {"r²SCAN+rVV10": 86.0, "r²SCAN": 87.8, "PBEsol": 81.3, "LDA": 79.9}, "steepest_slope_as_a_field_there_and_back_MV_per_cm": {"r²SCAN+rVV10": [13.9, 14.1], "r²SCAN": [14.7, 14.8], "PBEsol": [10.4, 10.4], "LDA": [10.0, 10.0]}, "reversed_state's_energy_meV_per_formula_unit": {"r²SCAN+rVV10": 3.1, "r²SCAN": 2.9, "PBEsol": 3.2, "LDA": 3.7}, "r²SCAN+rVV10": {"anions'_mean_travel_against_the_cations_A": 0.837, "effective_charge_of_an_anion_over_that_travel_e": -3.11, "images": {"charge_switched_uC_per_cm2": [0.0, 6.9, 15.6, 27.0, 42.5, 62.4, 86.9, 110.1, 129.4, 144.7, 156.4, 165.1, 172.0], "energy_meV_per_formula_unit": [0.0, 6.3, 22.9, 47.1, 76.2, 104.0, 117.1, 105.3, 79.7, 51.4, 26.6, 9.6, 3.1], "largest_force_left_eV_per_A": 0.03}}, "top": {"r²SCAN+rVV10": {"a_A": 3.393, "c_A": 4.482, "c_over_a": 1.321, "mean_u": 0.501, "least_and_most_buckling_of_a_column_A": [-0.02, 0.01], "volume_per_cation_site_A3": 22.34, "by_element": {"Al": {"coordination": 3.9, "bond_A": 1.925, "bader_charge_e": 2.51}, "Sc": {"coordination": 4.5, "bond_A": 2.088, "bader_charge_e": 1.86}, "Y": {"coordination": 4.7, "bond_A": 2.202, "bader_charge_e": 1.93}, "N": {"coordination": 4.0, "bond_A": 1.988, "bader_charge_e": -2.24}}, "mean_stress_in_the_plane_GPa": -11.6}, "gap_eV": {"r²SCAN+rVV10": 1.48, "HSE06": 2.22}}}}, "lowest_free_path_found": {"search": "PET-MAD relaxed 10 paths, towards 1 reversed state. The one that was kept, by its r²SCAN+rVV10 top, began as the route by the layered hexagonal structure, taken by single columns. It has 11 high summits in PET-MAD, of which r²SCAN+rVV10 refined 1.", "barrier_meV_per_formula_unit": {"r²SCAN+rVV10": 42.7, "r²SCAN": 43.1, "PBEsol": 36.4, "LDA": 35.7, "HSE06": 41.1}, "r²SCAN+rVV10": {"barrier_eV_per_cell": 2.05, "barrier_over_the_lowest_uniform_one": 0.36, "columns_at_the_top": {"under a fifth of the way": 6, "on their way": 3, "over four fifths of the way": 15}}, "top": {"r²SCAN+rVV10": {"a_A": 3.393, "c_A": 4.821, "c_over_a": 1.421, "mean_u": 0.5297, "least_and_most_buckling_of_a_column_A": [-0.54, 0.53], "volume_per_cation_site_A3": 24.04, "by_element": {"Al": {"coordination": 3.9, "bond_A": 1.919, "bader_charge_e": 2.49}, "Sc": {"coordination": 4.2, "bond_A": 2.107, "bader_charge_e": 1.88}, "Y": {"coordination": 4.3, "bond_A": 2.238, "bader_charge_e": 1.98}, "N": {"coordination": 3.7, "bond_A": 1.979, "bader_charge_e": -2.25}}, "mean_stress_in_the_plane_GPa": 1.1}, "gap_eV": {"r²SCAN+rVV10": 2.42, "HSE06": 3.22}}}, "changes": {"from": "Al0.67Sc0.33N with Y on 8.33% of the cation sites, as a (0001) film at 0% biaxial strain", "the barrier to uniform reversal by the layered hexagonal structure, in meV per formula unit": {"r²SCAN+rVV10": -105.6, "r²SCAN": -106.1, "PBEsol": -97.5, "LDA": -98.3, "HSE06": -104.4, "methods_agree_on_the_sign": "yes"}, "the barrier on the lowest free path found, in meV per formula unit": {"r²SCAN+rVV10": -24.9, "r²SCAN": -22.3, "PBEsol": -25.2, "LDA": -27.9, "HSE06": -21.9, "methods_agree_on_the_sign": "yes"}, "the polarisation that reverses by the layered hexagonal structure, in μC/cm²": {"r²SCAN+rVV10": -15.5, "r²SCAN": -14.7, "PBEsol": -17.6, "LDA": -18.8, "methods_agree_on_the_sign": "yes"}}, "r²SCAN+rVV10_structure_at_the_top_by_the_layered_hexagonal_structure": {"cell_A": [[10.179, 0.0, 0.0], [0.0, 11.754, 0.0], [0.0, 0.0, 8.964]], "fractional_positions": {"Al": "0.9996 0.0082 0.9806; 0.1627 0.2411 0.9855; 0.0005 0.1568 0.2389; 0.9945 0.0013 0.4754; 0.1615 0.2411 0.4720; 0.9957 0.1518 0.7174; 0.1634 0.9269 0.2331; 0.9931 0.4972 0.4742; 0.9920 0.6745 0.7229; 0.1591 0.9218 0.7233; 0.3352 0.1661 0.2316; 0.5026 0.4100 0.2373; 0.5067 0.2465 0.4756; 0.3350 0.4983 0.9833; 0.4987 0.7556 0.9728; 0.5011 0.9240 0.2318; 0.5067 0.7577 0.4843; 0.5032 0.9187 0.7247; 0.8413 0.2345 0.9849; 0.6663 0.1613 0.2380; 0.6672 0.9994 0.4774; 0.8332 0.2356 0.4723; 0.6705 0.1559 0.7199; 0.8311 0.9305 0.2368; 0.6690 0.5038 0.4732; 0.8277 0.7592 0.4855; 0.6694 0.6793 0.7193; 0.8331 0.9247 0.7170", "Sc": "0.1711 0.4032 0.2302; 0.0024 0.4959 0.9831; 0.1662 0.7575 0.9731; 0.1636 0.7566 0.4834; 0.3278 0.9988 0.9813; 0.5041 0.2481 0.9832; 0.3356 0.0006 0.4760; 0.3337 0.1634 0.7263; 0.5069 0.4152 0.7193; 0.3414 0.6722 0.2275; 0.3385 0.4987 0.4724; 0.3405 0.6736 0.7274; 0.6667 0.0005 0.9788; 0.8296 0.3991 0.2346; 0.8314 0.7678 0.9694; 0.6620 0.6789 0.2378", "Y": "0.1634 0.4092 0.7264; 0.9937 0.6739 0.2326; 0.8296 0.4032 0.7240; 0.6664 0.5078 0.9827", "N": "0.9981 0.9988 0.2359; 0.1657 0.2287 0.2348; 0.9993 0.1615 0.4723; 0.1535 0.4071 0.4720; 0.9974 0.9958 0.7211; 0.1507 0.2265 0.7243; 0.0031 0.1647 0.9856; 0.1789 0.4057 0.9863; 0.9983 0.4900 0.2307; 0.1761 0.7696 0.2289; 0.9838 0.6636 0.4879; 0.1543 0.9279 0.4775; 0.9944 0.5179 0.7257; 0.1545 0.7601 0.7263; 0.9954 0.6691 0.9712; 0.1507 0.9274 0.9793; 0.3347 0.0037 0.2313; 0.5025 0.2459 0.2362; 0.3360 0.1789 0.4762; 0.5152 0.4081 0.4754; 0.3322 0.9867 0.7260; 0.5177 0.2403 0.7252; 0.3246 0.1713 0.9826; 0.4862 0.4168 0.9828; 0.3454 0.4933 0.2336; 0.4991 0.7698 0.2349; 0.3460 0.6760 0.4801; 0.5122 0.9163 0.4795; 0.3412 0.5038 0.7234; 0.5139 0.7619 0.7225; 0.3449 0.6617 0.9777; 0.4954 0.9099 0.9779; 0.6633 0.0021 0.2349; 0.8344 0.2255 0.2417; 0.6652 0.1610 0.4734; 0.8317 0.4082 0.4721; 0.6652 0.9974 0.7224; 0.8345 0.2178 0.7169; 0.6799 0.1695 0.9852; 0.8413 0.3921 0.9843; 0.6582 0.4979 0.2421; 0.8218 0.7765 0.2346; 0.6680 0.6722 0.4815; 0.8313 0.9234 0.4808; 0.6640 0.5214 0.7161; 0.8314 0.7621 0.7188; 0.6581 0.6887 0.9756; 0.8449 0.9356 0.9761"}}, "run_times": ["one route's r²SCAN+rVV10 relaxations and elastic bands in our DFT code, with starts and steps from PET-MAD (96 atoms): 523 s on 8 vCPUs (Intel Xeon).", "a search for paths with PET-MAD, and its r²SCAN+rVV10 saddles in our DFT code, 2 runs (96 atoms): 4,159 to 4,710 s each on 16 vCPUs (Intel Xeon).", "r²SCAN+rVV10 single points in our DFT code, with a search for lower electronic states and Bader charges (96 atoms): 2,275 s on 8 vCPUs (Intel Xeon).", "the phases, bands and saddle relaxed again in r²SCAN, in our DFT code, with steps from PET-MAD (96 atoms): 643 s on 8 vCPUs (AMD EPYC).", "r²SCAN single points in our DFT code, with a search for lower electronic states (96 atoms): 175 s on 8 vCPUs (AMD EPYC).", "the phases, bands and saddle relaxed again in PBEsol, in our DFT code, with steps from PET-MAD (96 atoms): 492 s on 8 vCPUs (AMD EPYC).", "PBEsol single points in our DFT code, with a search for lower electronic states (96 atoms): 110 s on 8 vCPUs (Intel Xeon).", "the phases, bands and saddle relaxed again in LDA, in our DFT code, with steps from PET-MAD (96 atoms): 407 s on 8 vCPUs (Intel Xeon).", "LDA single points in our DFT code, with a search for lower electronic states (96 atoms): 48 s on 8 vCPUs (AMD EPYC).", "HSE06 single points in our DFT code, with a search for lower electronic states (96 atoms): 28 s on one H100.", "r²SCAN+rVV10 single points in our DFT code, with a search for lower electronic states and Berry phases (96 atoms): 524 s on 8 vCPUs (Intel Xeon).", "r²SCAN single points in our DFT code, with a search for lower electronic states and Berry phases (96 atoms): 700 s on 8 vCPUs (Intel Xeon).", "PBEsol single points in our DFT code, with a search for lower electronic states and Berry phases (96 atoms): 218 s on 8 vCPUs (Intel Xeon).", "LDA single points in our DFT code, with a search for lower electronic states and Berry phases (96 atoms): 142 s on 8 vCPUs (Intel Xeon)."]}